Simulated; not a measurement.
{"formula": "ScFePd6", "space_group": "P4/mmm", "property": "Bader charges", "method": {"name": "r²SCAN, with Bader's analysis of the density", "program": "our DFT code", "known_error": "In our tests on over 100 crystals, our DFT code's and VASP's mean charges of an element differed by 0.01 e in the median, and by about 0.3 e at most, in perchlorates, where our DFT code's match a calculation with all the electrons."}, "notes": ["Sites are numbered by element in the order of the structure's list, and are given only where an element's atoms differ by 0.05 e or more.", "A Bader charge is not an oxidation state: in a salt it's usually smaller, and in an alloy it also counts how the atoms share the space.", "Our own script averages the atoms' charges, and gives any maximum of the density on a bond between two like atoms of a non-metal or metalloid to those atoms.", "Electrons between the atoms, as in an electride, count as an atom's unless the density has a maximum there.", "The remaining notes are on the crystal's structure and ground state.", "r²SCAN puts the magnetic metals Cr, Fe and Co too low in energy beside many of their compounds, so one that has been made can seem unstable, most of all where that element is among its competing phases.", "r²SCAN can give a metal moments that are too large, or that the real one lacks, and can choose the wrong order."], "values": {"mean_charges_e": {"Sc": 1.66, "Fe": 0.84, "Pd": -0.42}, "charges_of_unlike_sites_e": {"Pd1": -0.56, "Pd2": -0.27, "Pd3": -0.42}, "mean_basin_volumes_Å3": {"Sc": 9.8, "Fe": 10.9, "Pd": 16.6}}, "structure": {"cell": {"a": 3.918, "c": 7.84}, "sites": [["Sc", "1a", 0, 0, 0], ["Fe", "1b", 0, 0, 0.5], ["Pd", "1c", 0.5, 0.5, 0], ["Pd", "1d", 0.5, 0.5, 0.5], ["Pd", "4i", 0, 0.5, 0.2589]], "relaxed_in": "r²SCAN", "starting_structure": "a calculated one from the Alexandria database"}, "ground_state": {"method": "r²SCAN", "program": "our DFT code", "energy_above_hull_meV_per_atom": 13, "magnetic_order": "ferromagnetic"}, "run_times": {"this_property": ["Our DFT code, r²SCAN single point with Bader charges (8 atoms, 784 k-points, spin-polarised): 93 s on 4 vCPUs (AMD EPYC)."]}}